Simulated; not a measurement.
{"property": "core-level binding energies and their shifts (XPS)", "surface": "Mo(110), with half a layer of O in threefold hollows (2×1)", "species": "SiH4 (silane), after a reaction on the surface. It is split into SiH3 (bonded to the surface's O) and H (bonded to the surface's Mo). Within the adsorbate 1 Si–H bond opened.", "structure_from": "r²SCAN+rVV10 in our DFT code relaxed it, after a search with a learned potential. That search was for the whole adsorbate and met this product on the way, so other products may lie lower, and the barrier to it wasn't calculated. In that functional it lies at -1.34 eV from the clean slab and the free adsorbate.", "series": ["Core levels of the products of the adsorption of the hydrides of Si, P, S and Cl on Mo(110), with half a layer of O in threefold hollows (2×1), changing the element", "Core levels of the products of the adsorption of the chlorosilanes on Mo(110), with half a layer of O in threefold hollows (2×1), changing the number of Cl", "Core levels of the products of the adsorption of the compounds SiX4 on Mo(110), with half a layer of O in threefold hollows (2×1), changing the ligands", "Core levels of the products of the adsorption of the compounds MH4 on Mo(110), with half a layer of O in threefold hollows (2×1), changing the central atom M", "Core levels of the products of the adsorption of SiH4 on metals with adsorbed O, changing the metal, with its usual cover of O", "Core levels of the products of the adsorption of SiH4 on the metals, nitrides and oxides that meet in selective deposition, changing the surface"], "slab": "The slab was cut from the bulk crystal, with 4 atomic layers. The lowest 2 are held at the bulk's places. Here its cell has 64 Mo, 8 O, Si and 4 H in all, on 1.12 nm², which makes 0.89 of the added species per nm². The pattern of O is borrowed from W(110).", "definition": "A binding energy is the energy that takes one electron out of that atom's core shell, with the other electrons relaxed and the nuclei held, as in the main line of an X-ray photoelectron spectrum (XPS). It counts from the Fermi level. For a shift from a gas, the clean face's work function is added. A shift is this line less the other, so that a positive one is a higher binding energy. Its initial-state part is the change in the depth of the shell's Kohn–Sham level without a hole, and its final-state part is the rest, which is negative where the hole is better screened. Satellites, multiplets and vibrations are left out.", "method": "Plane-wave PAW DFT in VASP 6.6.1, in r²SCAN, RPBE and PBEsol, all on that one structure, with a cutoff of 450 eV, real-space projectors, Gaussian smearing of 0.15 eV, a Γ-centred 3×3 mesh, and the Coulomb kernel cut off across the vacuum. The PAW files are Mo_sv, O, Si_GW and H. Each energy is the difference of two self-consistent total energies, with and without the hole (ΔSCF). The hole is spherical and has no spin, and the rest of the core is frozen. The runs have no spin. The electron goes to the Fermi level. Our own classical correction, for a charge and its mirror image with the calculated dipole, takes out the repulsion of the hole's periodic images. Charges are Bader's, from critic2, and count the hole's own. They're only a rough guide to a shift, since a hole makes its atom's basin swell, and the border between two atoms of one element moves easily. So a species' gain of Bader electrons overstates what the hole draws from the slab, most of all where its atom is bonded to the surface. A bond here is a distance within about 0.4 Å of the sum of two covalent radii. For H that is 0.3 Å, so a line's fragment may be named without an H that bridges to the surface.", "scale": "The calculation gives only differences, so each functional is made to match one measured line of each element, which no shift depends on: Si 2p3/2 at 107.1 eV in SiH4 gas (our estimate from the 107.3 eV that Ozaki et al., 2016 give for Si 2p, which we take for the doublet's centre); O 1s at 539.9 eV in H2O gas (as given by Ozaki et al., 2016); Mo 3d5/2 at 227.9 eV from the Fermi level in molybdenum (as given by the X-Ray Data Booklet).", "known_errors": "Our lab check was on faces of metals, clean and with atoms or small molecules. r²SCAN missed 19 measured shifts of the substrate's own top atoms by 0.07 eV on average, or 20% of their mean size (RPBE by 0.06 eV and PBEsol by 0.06 eV), and by 0.1 at most, and had the right sign in 15 of the 15 of 0.2 eV or more. It missed 34 binding energies by 0.20 eV on average, or 0.05% (RPBE by 0.26 eV and PBEsol by 0.27 eV), and by 0.7 at most. In a change of those from one species or surface to another it missed by 0.29 eV, or 23% of the changes' mean size. That met our own marks. It had no case like this one, with such a species on this sort of substrate, so these values' errors may be larger. On the molecules by which we chose the PAW files, r²SCAN's shifts differed on average from those of all-electron PySCF, whose whole core relaxes, by 0.18 eV for Si (7%; 6 molecules; 0.11 eV in the final-state part alone), 0.03 eV for O (2%; 8 molecules; 0.05 eV in the final-state part alone) and 0.17 eV for Mo (3%; 4 molecules; 0.04 eV in the final-state part alone). In tests on Al, Cu or Ru, a line moved by 0.02 eV on average and 0.07 at most with the holes twice as far apart, at the same coverage (6 holes, in PBEsol); by 0.01 eV on average and 0.02 at most with a finer k-mesh (6 holes, in PBEsol); by 0.04 eV on average and 0.14 at most with a cutoff of 600 eV and exact projectors (6 holes, in r²SCAN). At the top of a tall species the holes' distance moved one by 0.11 eV. No thicker slab of a metal was tested. No shift of a surface species from a free molecule was checked against measurements, and such a one also has the error of the face's vacuum level. The lines are for this coverage, and include the field of the species in the other cells. In three PBEsol tests outside metals, a quarter of the coverage moved a line by 0.14 to 0.37 eV, or 14 to 27% of the species' change to the vacuum level. A line also depends on its structure: bonds 0.02 Å shorter moved one molecule's Hf 4f by 0.22 eV.", "substrate": {"about": "Its own lines are of a hole in a supercell of 64 atoms of the bulk crystal, at the slab's calculated lattice. The scales' crystals have lattices of their own, so even a pure metal's line can differ a little from the one that sets its scale.", "binding_energy_eV": {"Mo 3d5/2": {"r²SCAN": 227.9, "RPBE": 227.9, "PBEsol": 227.9}}, "clean_face's_work_function_eV": {"r²SCAN": 5.09, "RPBE": 4.9, "PBEsol": 5.16}, "work_function_with_the_species_in_r²SCAN_eV": 4.7}, "lines": [{"line": "Si 2p3/2", "atom": "Si1", "which_is": "Si in SiH3, bonded to 3 H, and to O of the surface", "atoms_like_it_with_itself": 1, "bond_lengths_ang": {"H": [1.48, 1.48, 1.48], "surface O": [1.68]}, "height_over_the_clean_face's_outermost_heavy_atom_ang": 1.9, "binding_energy_eV": {"r²SCAN": 101.36, "RPBE": 101.35, "PBEsol": 101.22}, "shifts": [{"from": "free SiH4's Si bonded to 4 H", "eV": {"r²SCAN": -0.65, "RPBE": -0.85, "PBEsol": -0.73}, "initial-state_part_in_r²SCAN_eV": 1.54, "final-state_part_in_r²SCAN_eV": -2.19}], "in_r²SCAN": {"bader_charge_without_and_with_the_hole_e": [2.75, 2.03], "species'_gain_of_bader_electrons_with_the_hole": 0.52, "correction_for_the_hole's_images_already_included_eV": -0.08}}, {"line": "O 1s", "atom": "O2", "which_is": "surface O bonded to 3 Mo, and to Si of the species", "atoms_like_it_with_itself": 1, "bond_lengths_ang": {"Mo": [2.13, 2.22, 2.22], "species Si": [1.68]}, "height_over_the_clean_face's_outermost_heavy_atom_ang": 0.3, "binding_energy_eV": {"r²SCAN": 531.66, "RPBE": 531.67, "PBEsol": 531.84}, "in_r²SCAN": {"bader_charge_without_and_with_the_hole_e": [-1.44, -0.92], "correction_for_the_hole's_images_already_included_eV": -0.02}}, {"line": "Mo 3d5/2", "atom": "Mo3", "which_is": "surface Mo bonded to H, 2 O and 10 Mo", "atoms_like_it_with_itself": 1, "bond_lengths_ang": {"H": [1.99], "O": [2.04, 2.22], "Mo": "2.65 to 3.20"}, "height_over_the_clean_face's_outermost_heavy_atom_ang": -1.1, "binding_energy_eV": {"r²SCAN": 228.17, "RPBE": 228.13, "PBEsol": 228.13}, "shifts": [{"from": "the substrate's own line", "eV": {"r²SCAN": 0.28, "RPBE": 0.24, "PBEsol": 0.23}, "initial-state_part_in_r²SCAN_eV": 0.39, "final-state_part_in_r²SCAN_eV": -0.11}], "in_r²SCAN": {"bader_charge_without_and_with_the_hole_e": [0.6, 0.15], "correction_for_the_hole's_images_already_included_eV": 0.0}}, {"line": "Mo 3d5/2", "atom": "Mo4", "which_is": "surface Mo bonded to O, H and 10 Mo", "atoms_like_it_with_itself": 2, "bond_lengths_ang": {"O": [2.05], "H": [2.13], "Mo": "2.60 to 3.21"}, "height_over_the_clean_face's_outermost_heavy_atom_ang": -1.2, "binding_energy_eV": {"r²SCAN": 228.05, "RPBE": 228.0, "PBEsol": 227.99}, "shifts": [{"from": "the substrate's own line", "eV": {"r²SCAN": 0.15, "RPBE": 0.1, "PBEsol": 0.09}, "initial-state_part_in_r²SCAN_eV": 0.28, "final-state_part_in_r²SCAN_eV": -0.13}], "in_r²SCAN": {"bader_charge_without_and_with_the_hole_e": [0.47, 0.02], "correction_for_the_hole's_images_already_included_eV": 0.0}}], "agreement_of_the_functionals": {"shifts_whose_sign_they_agree_on": 2, "shifts_whose_sign_they_disagree_on": 0, "other_shifts_within_0.1_eV_of_zero_in_one_or_more": 1, "their_mean_span": "0.10 eV, or 28% of the shifts' mean size"}, "clean_face's_top_atoms'_binding_energies_in_r²SCAN_eV": ["O bonded to 3 Mo, 0.0 Å deep: 530.12", "Mo bonded to 2 O and 10 Mo, 1.1 Å deep: 228.29", "Mo bonded to O and 10 Mo, 1.2 Å deep: 228.05", "Mo bonded to 14 Mo, 3.4 Å deep: 228.01"], "structure": {"about": "In Å, with z along the outward normal. The atoms with lines are numbered, and the rest of the species and the slab's nearest atoms follow.", "cell_ang": [[10.891, 0.0, 0.0], [-3.63, 10.268, 0.0], [0.0, 0.0, 21.0]], "atoms": ["Si1 0.00 0.00 0.00", "O2 0.12 -0.07 -1.68", "Mo3 0.56 1.61 -3.05", "Mo4 2.27 4.31 -3.11", "H 1.14 0.81 0.49", "H 0.05 -1.38 0.52", "H -1.29 0.64 0.33", "H 1.95 2.54 -1.98", "O -0.83 2.56 -1.91", "O 3.73 5.11 -1.92", "Mo 1.51 -0.96 -3.03", "Mo -1.36 -0.81 -3.15", "Mo -0.33 4.18 -3.06", "Mo 3.21 1.68 -3.08", "Mo 3.30 5.49 -5.26", "Mo 1.38 6.83 -3.11", "O 0.97 -2.59 -1.92", "Mo -0.33 0.36 -5.27", "Mo 1.48 2.94 -5.31", "Mo -2.23 1.72 -3.12", "Mo 5.14 4.16 -3.05", "Mo 0.56 5.50 -5.32", "Mo 4.22 6.72 -3.04", "Mo -1.24 2.93 -5.27", "Mo 2.38 0.37 -5.31", "Mo 4.21 2.92 -5.25", "O 4.65 2.53 -1.92"]}, "run_times": ["the ground state of a slab in VASP, in PBEsol and then RPBE and then r²SCAN (77 atoms): 2,922 s on 16 vCPUs (AMD EPYC).", "a core hole of a slab in VASP, in PBEsol and then RPBE and then r²SCAN, 4 runs (77 atoms): 2,605 to 3,728 s each on 16 vCPUs (AMD EPYC)."]}